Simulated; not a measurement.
{"formula": "AgPuTe2", "space_group": "P-42_1m", "property": "band gap", "method": {"name": "HSE06, without phonons or spin–orbit coupling", "program": "dft", "known_error": "We have no test on such magnets, and in our tests on four magnetic dioxides of actinides HSE06 missed the measured gap by 0.3 eV on average."}, "notes": ["Spin–orbit coupling, which is left out, splits the 5f bands of plutonium, and may change this gap markedly.", "HSE06 with spin–orbit coupling isn't set up here for magnets.", "The remaining notes are on the crystal's structure and ground state.", "A partly filled 5f shell has several states in r²SCAN, and a calculation can end in one that is up to 0.1 eV per atom above the lowest, with another gap and another ranking of the magnetic orders.", "The ground state's two gaps alone don't show whether spin–orbit coupling has inverted the bands.", "r²SCAN+rVV10 can choose the wrong magnetic order, or give one to a crystal that really has none."], "caution": "The crystal's structure or ground state is in some doubt; see the notes after the results.", "structure": {"cell": {"a": 7.205, "c": 4.713}, "sites": [["Ag", "2a", 0, 0, 0], ["Pu", "2c", 0, 0.5, 0.2041], ["Te", "4e", 0.2021, 0.7021, 0.7165]], "relaxed_in": "r²SCAN+rVV10", "starting_structure": "a calculated one from the Alexandria database"}, "values": {"band_gap_eV": 1.22, "gap_type": "direct", "valence_top_at": "Γ", "conduction_bottom_at": "Γ", "least_direct_gap_eV": 1.22, "band_gap_with_spin_orbit_eV": null}, "ground_state": {"method": "r²SCAN+rVV10", "program": "dft", "energy_above_hull_meV_per_atom": 33, "band_gap_eV": 0.43, "band_gap_with_spin_orbit_eV": 0.25, "magnetic_order": "ferromagnetic", "kind_of_order_is_decided_in_this_method": false}, "notes_on_the_results": {"notes": ["Both edges belong to the majority spin.", "The remaining notes are on the crystal's structure and ground state.", "The ground state's moments on plutonium are the spins alone, without the orbital moments that spin–orbit coupling brings. The real moments on plutonium, and their order, may be quite different, or they may vanish."]}, "run_times": {"this_property": ["HSE06 single point with band energies, 2 runs (8 atoms, 36 k-points, bands at 10 k-points, spin-polarised): 25 to 74 min each on 16 vCPUs (Intel Xeon).", "PBEsol+U single point, 2 runs (8 atoms, 12 k-points, spin-polarised): 14 to 42 s each on 4 vCPUs (Intel Xeon).", "PBEsol+U search for the lowest filling of the orbitals (8 atoms, 12 k-points, spin-polarised, light settings): 3.4 min on 4 vCPUs (Intel Xeon).", "Together these used 27 vCPU-hours."]}}